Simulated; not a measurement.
{"formula": "BaNi4O8", "space_group": "R-3m", "property": "a calculation that gave no result", "of": {"calculation": "the phonons' Boltzmann equation", "settings": {"functional": "r2SCAN+U", "temperature": 300, "grain": 100}}, "method": {"name": "the phonons' Boltzmann equation, for the crystal as relaxed in r²SCAN+U (U = 2.4 eV on Ni)", "program": "dft"}, "notes": ["The remaining notes are on the crystal's structure and ground state.", "In our tests on oxides of divalent Mn or Ni, the gap in r²SCAN with a U was mostly too narrow, by up to 1.8 eV.", "r²SCAN+U can choose the wrong magnetic order, or give one to a crystal that really has none."], "structure": {"cell": {"a": 5.674, "c": 19.098}, "sites": [["Ba", "3a", 0, 0, 0], ["Ni", "3b", 0, 0, 0.5], ["Ni", "9d", 0.5, 0, 0.5], ["O", "6c", 0, 0, 0.2167], ["O", "18h", 0.1565, 0.8435, 0.1151]], "relaxed_in": "r²SCAN+U (U = 2.4 eV on Ni)", "starting_structure": "a calculated one from the Materials Project"}, "ground_state": {"method": "r²SCAN+U", "program": "dft", "energy_above_hull_meV_per_atom": 48, "magnetic_order": "antiferromagnetic"}, "notes_on_the_results": {"notes": ["The conductivity isn't settled, since in 2 of the first 2 pairs of displaced supercells the electrons settled with other magnetic moments than the crystal's at rest."]}, "run_times": {"this_calculation": ["Drawing of randomly displaced supercells: 1 s on 4 vCPUs (AMD EPYC).", "r²SCAN+U single point, with its SCF unconverged, 3 runs (spin-polarised): from 46 min (78 atoms, 3×3×3 k-mesh) to 1.8 h (130 atoms, 12 k-points) on 16 vCPUs (AMD EPYC), summing to 4.1 h.", "r²SCAN+U single point, 3 runs (spin-polarised): from 55 min (78 atoms, 3×3×3 k-mesh) to 3.0 h (130 atoms, 12 k-points) on 32 vCPUs (Intel Xeon), summing to 6.1 h.", "r²SCAN+U single point (78 atoms, 3×3×3 k-mesh, spin-polarised): 19 min on 16 vCPUs (AMD EPYC).", "Together these used 268 vCPU-hours."]}}